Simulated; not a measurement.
{"formula": "C9H8BrNO2", "space_group": "P-1", "property": "refractive index and optical absorption", "method": {"name": "r²SCAN+rVV10 by independent particles, moved to HSE06's gap, without excitons, local fields, phonons or spin–orbit coupling", "program": "dft", "known_error": "In our tests on three crystals of molecules or rare-gas atoms the refractive index was 6 to 9% too high, partly because their relaxed cells are denser than the measured ones."}, "notes": ["Local fields, which are strong in a molecule or a molecular ion, would lower the index most along its bonds, and can halve the birefringence, though they hardly changed a carbonate's.", "The onsets rest on HSE06's gap, which is too narrow in such crystals, and leave out excitons, which lower a real edge and so take back much of that error, or reverse it. In our two tests, that gap lay 0.3 and 0.4 eV above the measured edge of absorption."], "caution": "The crystal's structure or ground state is in some doubt; see the notes after the results.", "values": {"refractive_index_at_long_wavelengths": 1.95, "electronic_permittivity": 3.93, "refractive_index_at_589_nm": 2.12, "refractive_index_at_589_nm_by_polarisation": {"at 4° from b": 1.59, "at 37° from a": 1.94, "at 29° from c": 2.83}, "birefringence_at_long_wavelengths": 0.851, "birefringence_at_589_nm": 1.239, "abbe_number": 4.7, "onset_of_direct_absorption_at_1_per_μm_eV": 2.78, "onset_above_band_gap_eV": 0.1, "onset_of_direct_absorption_at_10_per_μm_eV": 2.88, "direct_absorption_at_589_nm_per_μm": 0, "efficiency_of_an_ideal_solar_cell_0.5_μm_thick_by_direct_absorption_percent": 7.1}, "structure": {"cell": {"a": 6.844, "b": 6.886, "c": 9.593, "alpha": 102.87, "beta": 95.34, "gamma": 104.39}, "sites": [["C", "2i", 0.0033, 0.2759, 0.0615], ["C", "2i", 0.0317, 0.6863, 0.6839], ["C", "2i", 0.0944, 0.8651, 0.2844], ["C", "2i", 0.0889, 0.3236, 0.2083], ["C", "2i", 0.105, 0.2293, 0.8123], ["C", "2i", 0.1441, 0.2882, 0.9584], ["C", "2i", 0.211, 0.7762, 0.9731], ["C", "2i", 0.2428, 0.7404, 0.7221], ["C", "2i", 0.3325, 0.7842, 0.866], ["H", "2i", 0.0383, 0.3466, 0.428], ["H", "2i", 0.0754, 0.9376, 0.3931], ["H", "2i", 0.1771, 0.7501, 0.2924], ["H", "2i", 0.1898, 0.9837, 0.2426], ["H", "2i", 0.2539, 0.3703, 0.2383], ["H", "2i", 0.285, 0.803, 0.0828], ["H", "2i", 0.3037, 0.3554, 1.0058], ["H", "2i", 0.4969, 0.8223, 0.8941], ["O", "2i", 0.2546, 0.2346, 0.6069], ["O", "2i", 0.4575, 0.3327, 0.8114], ["N", "2i", 0.2842, 0.268, 0.7399], ["Br", "2i", 0.4124, 0.7486, 0.5779]], "relaxed_in": "r²SCAN+rVV10", "starting_structure": "a measured one from the Crystallography Open Database"}, "ground_state": {"method": "r²SCAN+rVV10", "program": "dft", "energy_above_hull_meV_per_atom": 425, "magnetic_order": "none"}, "notes_on_the_results": {"notes": ["Every transition is moved up by 0.71 eV, which makes the least direct gap 2.77 eV, as in HSE06. The band gap in HSE06 is 2.69 eV, and without phonons nothing is absorbed between the two.", "The transition across r²SCAN+rVV10's least direct gap, at Γ, is forbidden or nearly so: its Kane energy 2|p|²/m is under 0.01 eV. The first transition at that point whose mean Kane energy is 1 eV or more lies 0.41 eV higher.", "Some polarisation reaches 1 per μm at 2.77 eV, and at 3.83 eV all of them do, a spread of 1.06 eV. The first polarisation lies at 36° from c and the last at 12° from a, 41° apart.", "Up to 10 eV, the mean ε₂, smoothed by 0.1 eV, has 7 peaks, of which the lowest in energy and the most prominent are 9.7 at 3.2 eV, 3.3 at 5.0 eV, 3.2 at 6.1 eV and 2.7 at 7.9 eV.", "The mean indices, the absorption, its onsets and the efficiency are from n and k averaged over the three principal polarisations, whose permittivities are the eigenvalues of the complex tensor. The electronic permittivity is the mean of those eigenvalues in the static limit, and so needn't be the mean index squared.", "Sunlight (AM1.5G) offers 4.1 mA/cm² above the band gap of 2.69 eV, of which a film 500 nm thick on a mirror, with no reflection at its front, absorbs 3.3 by direct transitions. With only the radiative loss of a perfect absorber with that gap, a film's efficiency would be 7.1%.", "The remaining notes are on the crystal's structure and ground state.", "Its volume ends 9% smaller and its cell's b ends 7% shorter than in the measured structure from which it began. The calculation leaves out thermal and zero-point expansion.", "In our tests on crystals of molecules, so narrow a gap in r²SCAN+rVV10 was typically 25 to 40% narrower than HSE06's, which may itself be too narrow."]}, "run_times": {"this_property": ["HSE06 single point with band energies (42 atoms, 24 k-points, bands at 7 k-points): 29 s on 16 vCPUs (AMD EPYC).", "r²SCAN+rVV10 single point with independent-particle optics (42 atoms, 48 k-points, 170 bands, k·p interpolation between the k-points): 35 s on 16 vCPUs (AMD EPYC).", "r²SCAN+rVV10 single point with independent-particle optics (42 atoms, 48 k-points, 1 k-point for the optics, 55 empty bands): 25 s on 16 vCPUs (AMD EPYC).", "Together these used 24 vCPU-minutes."]}}